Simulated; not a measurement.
{"formula": "GaAl3Sb4", "space_group": "P-43m", "property": "orbital make-up of the electronic states", "method": {"name": "r²SCAN+rVV10, with Löwdin's projections of the states", "program": "our DFT code", "known_error": "In our tests on 61 crystals, our DFT code and VASP agreed within 0.05 eV on a centre and 1 point on a share nine times in ten, but another choice of orbitals often changes a share by 10 to 60% of itself, and typically moves a centre by 0.1 eV, or by 0.3 for an early metal's d and 0.7 for a metal's p."}, "notes": ["Our DFT code projects the states on free atoms' orbitals, made orthogonal by Löwdin's method, and our own script averages over energy, so counts and shares are approximate.", "A shell's centre is the mean energy of the middle 80% of its filled states, over all its element's atoms, and its marks are the means around their 10% and 90% points. Its count includes its share of the bonds, so a formally empty shell has one too.", "Energies are from the valence-band top, and states are counted down to −17 eV. A shell may have gaps between its marks, so its centre is a mean and needn't be a level. Weight in a distant band can pull a mark far out, and the centre too.", "The shares of the highest filled and the lowest empty state are means over any states that are degenerate with them. Those within 0.3 eV can differ, since a flatter band nearby can outweigh that state.", "The rest of the states lies in shells that aren't named, such as most elements' outer s, or in no orbital, as between the atoms.", "These states are calculated without spin–orbit coupling, which would split Sb 5p.", "The remaining notes are on the crystal's structure and ground state.", "Without spin–orbit coupling, a narrow gap in r²SCAN+rVV10 of a compound of Sb, Te, Hg or Tl can be too wide as well as too narrow.", "With spin–orbit coupling a gap in r²SCAN+rVV10 is usually too narrow, so it needn't be nearer the real one than the gap without."], "caution": "Some of these results are doubtful; see the notes after them.", "values": {"filled_shells": {"Ga 4s": {"electrons_per_atom": 1.1, "centre_eV": -6.77, "lower_mark_eV": -10.5, "upper_mark_eV": -3.9}, "Ga 4p": {"electrons_per_atom": 2.0, "centre_eV": null, "lower_mark_eV": null, "upper_mark_eV": -1.1}, "Al 3p": {"electrons_per_atom": 1.9, "centre_eV": null, "lower_mark_eV": null, "upper_mark_eV": -1.1}, "Sb 5s": {"electrons_per_atom": 1.4, "centre_eV": -9.5, "lower_mark_eV": -10.6, "upper_mark_eV": -6.0}, "Sb 5p": {"electrons_per_atom": 3.6, "centre_eV": -2.66, "lower_mark_eV": -5.5, "upper_mark_eV": -0.9}}, "shares_within_0.3_eV_of_the_valence_band_top_percent": {"Sb 5p": 79, "Al 3p": 12, "Ga 4p": 6, "the rest": 2}, "shares_within_0.3_eV_of_the_conduction_band_bottom_percent": {"Ga 4s": 32, "Sb 5s": 21, "Sb 5p": 20, "Al 3p": 19, "Ga 4p": 3, "the rest": 6}, "shares_of_the_highest_filled_state_percent": {"Sb 5p": 83, "Al 3p": 9, "Ga 4p": 5, "the rest": 3}, "shares_of_the_lowest_empty_state_percent": {"Ga 4s": 36, "Sb 5s": 24, "Al 3p": 23, "Sb 5p": 13, "the rest": 4}}, "structure": {"cell": {"a": 6.146}, "sites": [["Ga", "1a", 0, 0, 0], ["Al", "3c", 0, 0.5, 0.5], ["Sb", "4e", 0.2494, 0.2494, 0.2494]], "relaxed_in": "r²SCAN+rVV10", "starting_structure": "an ordered model of a disordered alloy, made by putting other elements into a structure from the Materials Project or the Crystallography Open Database and relaxing it with the learned potential PET-OMat"}, "ground_state": {"method": "r²SCAN+rVV10", "program": "our DFT code", "energy_above_hull_meV_per_atom": 2, "magnetic_order": "none"}, "notes_on_the_results": {"notes": ["Part of Ga 4p lies far down, among the s bands, which pull its lower mark down to −9.6 eV, and can pull its centre too, which comes out at −3.63 eV, so neither is given as a value.", "Part of Al 3p lies far down, among the s bands, which pull its lower mark down to −9.7 eV, and can pull its centre too, which comes out at −3.72 eV, so neither is given as a value.", "At the conduction-band bottom the band is so light that few k-points lie near it, so the shares within 0.3 eV of it may be off by 10 points."]}, "run_times": {"this_property": ["Our DFT code, r²SCAN+rVV10 single point with density of states (8 atoms, 5×5×5 k-mesh, 9×9×9 k-mesh for the density of states): 10 s on 16 vCPUs (AMD EPYC)."]}}